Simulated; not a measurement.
{"formula": "Mo2N", "space_group": "P6_3/mmc", "property": "relaxed structure and formation energy", "method": {"name": "r²SCAN", "program": "dft", "known_error": "On compounds other than oxides and halides in our tests, it missed measured formation enthalpies by 0.06 eV per atom and volumes by 1.6% on average. Its competing phases and elements may have used one too. Put on one zero, their energies agreed within 0.13 meV per atom in nine of ten, but about one magnetic run in fifty ended in another state."}, "notes": ["A learned potential took the relaxation's first steps, and DFT finished it. No distortion of lower symmetry was looked for, except any that an order of spins or orbitals brings, so the crystal may be unstable against one.", "The hull is built from a list of measured and predicted phases of these elements, in the same method. Most of those were relaxed by a learned potential and then loosely by DFT, which in a few left the potential's cell as it was.", "In our tests the cohesive energies of 22 transition metals missed by 0.4 eV per atom on average, and a compound carries its elements' errors in proportion.", "The states at the Fermi level are averaged over about 0.1 eV.", "The formation energy is relative to bcc Mo and N₂ molecules.", "This is the lowest state found from eight collinear starts."], "caution": "Some of these results are doubtful; see the notes after them.", "values": {"formation_energy_eV_per_atom": -0.344, "energy_above_hull_meV_per_atom": 19, "cohesive_energy_eV_per_atom": 5.69, "band_gap_eV": 0.0, "states_at_fermi_level_per_eV_per_atom": 0.8, "unenhanced_sommerfeld_coefficient_mJ_per_K2_per_mol_of_atoms": 1.9, "density_g_per_cm3": 9.48, "volume_Å3_per_atom": 12.02, "magnetic_order": "none", "dimensions_of_bonding": 3, "is_polar": false, "nearest_neighbours_Å": {"Mo–N": 2.16}, "neighbours": {"Mo": "3 N at 2.16 Å and 10 Mo (1 at 2.80, 3 at 2.83 and 6 at 2.86 Å)", "N": "6 Mo at 2.16 Å [NMo₆ trigonal prism]"}, "lowest_mixture_of_other_formulas": [{"formula": "Mo5N6", "space_group": "P6_3/mcm", "share_of_atoms": 0.611, "formation_energy_eV_per_atom": -0.595, "structure_is_by_analogy": true}, {"formula": "Mo", "share_of_atoms": 0.389}], "energy_above_that_mixture_meV_per_atom": 19}, "measured": ["Measured on Mo2N (phase not stated): band gap 0 eV (a metal, no gap).", "Measured on Mo2N (phase not stated): density 9.46 g/cm³.", "Measured on Mo2N (phase not stated): density 9.441 g/cm³ (X-ray density).", "Measured on Mo2N (cubic, Fm-3m): density 9.46 g/cm³ (298 K).", "Measured on Mo2N (phase not stated): formation enthalpy -19.5 kcal/mol (298.15 K, combustion calorimetry).", "Measured on Mo2N (phase not stated): formation enthalpy -0.2819 eV/atom (298 K).", "Measured on Mo2N (phase not stated): formation enthalpy -19.5 kcal/mol, or -0.2819 eV/atom (298 K).", "Measured on Mo2N (I41/amd): volume 11.76 Å³/atom (diffraction)."], "structure": {"cell": {"a": 2.856, "c": 10.208}, "sites": [["Mo", "4f", "1/3", "2/3", 0.6128], ["N", "2c", "1/3", "2/3", 0.25]], "relaxed_in": "r²SCAN", "before_relaxation": {"source": "a guess, made by putting other elements into another crystal's structure, and relaxing or resizing it with learned potentials", "space_group": "P6_3/mmc", "cell": {"a": 2.854, "c": 10.099}, "sites": [["Mo", "4f", "1/3", "2/3", 0.6097], ["N", "2c", "1/3", "2/3", 0.25]]}}, "notes_on_the_results": {"notes": ["In a separate calculation of its elastic constants at 0 K, a strain lowered the structure's energy, so it came out mechanically unstable. These values are for it undistorted.", "Another structure of this formula, a measured one (COD 1541975) in space group I4_1/amd, lies 26 meV per atom above the crystal.", "The relaxed crystal is itself among the listed phases, one built by analogy with a form of Tc₂N."]}, "run_times": {"relaxation_and_ground_state": ["The learned potential PET-MAD, first guess at the structure, which DFT may not use (6 atoms): 16 s on 4 vCPUs (AMD EPYC).", "r²SCAN single point, 13 runs: from 4 s (6 atoms, 576 k-points, light settings) to 18 s (6 atoms, 576 k-points, spin-polarised, light settings) on 4 vCPUs (AMD EPYC), summing to 2.0 min.", "r²SCAN relaxation, 2 runs (6 atoms, 676 k-points, spin-polarised, 8 steps): 15 to 16 s each on 4 vCPUs (AMD EPYC).", "r²SCAN single point with band energies (6 atoms, 784 k-points, bands at 248 k-points): 7 s on 4 vCPUs (AMD EPYC).", "Together these used 12 vCPU-minutes."]}}